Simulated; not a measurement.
{"series": "Ions by the loss of Cl from SnClIₙ, in the gas", "what_changes": "the number of I ligands, n", "about": "These values are gathered from the members' own records, and the series may have further members that aren't given here. A pair of members is compared in the methods that have both. The methods disagree on it if two put it in opposite orders, each by more than any stated margin, and it's otherwise too close to tell if one is within that margin. Signs are counted likewise. A percentage is null where the mean size is within the margin. Agreement between methods doesn't show that they're right.", "quantities": [{"quantity": "the threshold at 0 K of dissociative attachment, with the electron on what is lost, in eV", "methods_and_checks": ["A threshold is the least energy that an electron has to bring for the parts at rest, with no barrier or resonance calculated, and a negative one means that the step gives out energy. Single points in PySCF, in a triple-zeta basis with diffuse functions (quadruple zeta for CCSD(T)), on ωB97X-D3(BJ) structures, with a shared spin–orbit shift and, unless the value is vertical, zero-point energy. A member may never have been made. Each ion has the lowest form that any start reached. Other isomers weren't searched for, and may lie lower. Thresholds of attachment aren't checked against measurements."], "members": [{"member": "e⁻ + SnCl → Sn + Cl⁻", "note": "One determinant may give only part of the spin–orbit lowering of the free Sn, so thresholds that produce it may be too high.", "ωB97M-V": 0.3, "PBE0-D3(BJ)": 0.37, "r²SCAN-D4": 0.39, "B2GP-PLYP-D3(BJ)": 0.35, "CCSD(T)": 0.28}, {"member": "e⁻ + SnClI → SnI + Cl⁻", "ωB97M-V": 0.22, "PBE0-D3(BJ)": 0.29, "r²SCAN-D4": 0.29, "B2GP-PLYP-D3(BJ)": 0.29, "CCSD(T)": 0.26}, {"member": "e⁻ + SnClI2 → SnI2 + Cl⁻", "ωB97M-V": -1.45, "PBE0-D3(BJ)": -1.35, "r²SCAN-D4": -1.3, "B2GP-PLYP-D3(BJ)": -1.49, "CCSD(T)": -1.47}, {"member": "e⁻ + SnClI3 → SnI3 + Cl⁻", "ωB97M-V": -0.17, "PBE0-D3(BJ)": -0.2, "r²SCAN-D4": -0.28, "B2GP-PLYP-D3(BJ)": -0.19, "CCSD(T)": -0.12}], "agreement": {"margin": 0.05, "all methods": {"on_each_member's_sign": {"agree": 4, "disagree": 0}, "on_each_pair's_order": {"agree": 5, "disagree": 0, "too_close_to_tell": 1}}, "PBE0-D3(BJ) against ωB97M-V": {"on_each_member's_sign": {"agree": 4, "disagree": 0}, "on_each_pair's_order": {"agree": 6, "disagree": 0}, "mean_difference": 0.0525, "mean_absolute_difference_as_percent_of_the_mean_size": 12.6, "mean_absolute_difference_in_changes_between_members_as_percent_of_their_mean_size": 6.9}, "r²SCAN-D4 against ωB97M-V": {"on_each_member's_sign": {"agree": 4, "disagree": 0}, "on_each_pair's_order": {"agree": 6, "disagree": 0}, "mean_difference": 0.05, "mean_absolute_difference_as_percent_of_the_mean_size": 19.6, "mean_absolute_difference_in_changes_between_members_as_percent_of_their_mean_size": 14.2}, "B2GP-PLYP-D3(BJ) against ωB97M-V": {"on_each_member's_sign": {"agree": 4, "disagree": 0}, "on_each_pair's_order": {"agree": 6, "disagree": 0}, "mean_difference": 0.015, "mean_absolute_difference_as_percent_of_the_mean_size": 8.4, "mean_absolute_difference_in_changes_between_members_as_percent_of_their_mean_size": 7.1}, "CCSD(T) against ωB97M-V": {"on_each_member's_sign": {"agree": 4, "disagree": 0}, "on_each_pair's_order": {"agree": 5, "disagree": 0, "too_close_to_tell": 1}, "mean_difference": 0.0125, "mean_absolute_difference_as_percent_of_the_mean_size": 6.1, "mean_absolute_difference_in_changes_between_members_as_percent_of_their_mean_size": 4.8}}}, {"quantity": "the threshold at 0 K of dissociative ionisation, in eV", "methods_and_checks": ["A threshold is the least energy that an electron has to bring for the parts at rest, with no barrier or resonance calculated, and a negative one means that the step gives out energy. Single points in PySCF, in a triple-zeta basis with diffuse functions (quadruple zeta for CCSD(T)), on ωB97X-D3(BJ) structures, with a shared spin–orbit shift and, unless the value is vertical, zero-point energy. A member may never have been made. Each ion has the lowest form that any start reached. Other isomers weren't searched for, and may lie lower. The check that follows covers only the members that are marked as within it. On 16 measured thresholds of dissociative ionisation (of halomethanes, three hydrides and three carbonyls), ωB97M-V is off by a mean of 0.25 eV (2.1%), which passes the limit of 3% that was set beforehand, as do its trends."], "members": [{"member": "e⁻ + SnCl → Sn⁺ + Cl + 2 e⁻", "ωB97M-V": 10.92, "PBE0-D3(BJ)": 11.04, "r²SCAN-D4": 11.21, "B2GP-PLYP-D3(BJ)": 10.92, "CCSD(T)": 10.94}, {"member": "e⁻ + SnClI → SnI⁺ + Cl + 2 e⁻", "ωB97M-V": 10.84, "PBE0-D3(BJ)": 10.83, "r²SCAN-D4": 10.92, "B2GP-PLYP-D3(BJ)": 10.74, "CCSD(T)": 10.76}, {"member": "e⁻ + SnClI2 → SnI2⁺ (rearranged) + Cl + 2 e⁻", "note": "SnI2⁺ has 1 new I–I contact at a bonding distance (3.15 Å). So this value isn't comparable with an intact ion's.", "ωB97M-V": 10.88, "PBE0-D3(BJ)": 10.8, "r²SCAN-D4": 10.92, "B2GP-PLYP-D3(BJ)": 10.67, "CCSD(T)": 10.81}, {"member": "e⁻ + SnClI3 → SnI3⁺ + Cl + 2 e⁻", "ωB97M-V": 11.15, "PBE0-D3(BJ)": 11.03, "r²SCAN-D4": 11.07, "B2GP-PLYP-D3(BJ)": 10.96, "CCSD(T)": 11.04}], "agreement": {"margin": 0.05, "all methods": {"on_each_member's_sign": {"agree": 4, "disagree": 0}, "on_each_pair's_order": {"agree": 3, "disagree": 1, "too_close_to_tell": 2}}, "PBE0-D3(BJ) against ωB97M-V": {"on_each_member's_sign": {"agree": 4, "disagree": 0}, "on_each_pair's_order": {"agree": 3, "disagree": 0, "too_close_to_tell": 3}, "mean_difference": -0.0225, "mean_absolute_difference_as_percent_of_the_mean_size": 0.8, "mean_absolute_difference_in_changes_between_members_as_percent_of_their_mean_size": 81.4}, "r²SCAN-D4 against ωB97M-V": {"on_each_member's_sign": {"agree": 4, "disagree": 0}, "on_each_pair's_order": {"agree": 3, "disagree": 1, "too_close_to_tell": 2}, "mean_difference": 0.0825, "mean_absolute_difference_as_percent_of_the_mean_size": 1.1, "mean_absolute_difference_in_changes_between_members_as_percent_of_their_mean_size": 118.6}, "B2GP-PLYP-D3(BJ) against ωB97M-V": {"on_each_member's_sign": {"agree": 4, "disagree": 0}, "on_each_pair's_order": {"agree": 3, "disagree": 0, "too_close_to_tell": 3}, "mean_difference": -0.125, "mean_absolute_difference_as_percent_of_the_mean_size": 1.1, "mean_absolute_difference_in_changes_between_members_as_percent_of_their_mean_size": 74.2}, "CCSD(T) against ωB97M-V": {"on_each_member's_sign": {"agree": 4, "disagree": 0}, "on_each_pair's_order": {"agree": 4, "disagree": 0, "too_close_to_tell": 2}, "mean_difference": -0.06, "mean_absolute_difference_as_percent_of_the_mean_size": 0.6, "mean_absolute_difference_in_changes_between_members_as_percent_of_their_mean_size": 41.2}}}, {"quantity": "the threshold at 0 K of dissociative attachment, with the electron on what remains, in eV", "methods_and_checks": ["A threshold is the least energy that an electron has to bring for the parts at rest, with no barrier or resonance calculated, and a negative one means that the step gives out energy. Single points in PySCF, in a triple-zeta basis with diffuse functions (quadruple zeta for CCSD(T)), on ωB97X-D3(BJ) structures, with a shared spin–orbit shift and, unless the value is vertical, zero-point energy. A member may never have been made. Each ion has the lowest form that any start reached. Other isomers weren't searched for, and may lie lower. Thresholds of attachment aren't checked against measurements."], "members": [{"member": "e⁻ + SnCl → Sn⁻ + Cl", "ωB97M-V": 2.77, "PBE0-D3(BJ)": 2.64, "r²SCAN-D4": 2.6, "B2GP-PLYP-D3(BJ)": 2.73, "CCSD(T)": 2.57}, {"member": "e⁻ + SnClI → SnI⁻ + Cl", "ωB97M-V": 2.33, "PBE0-D3(BJ)": 2.29, "r²SCAN-D4": 2.27, "B2GP-PLYP-D3(BJ)": 2.36, "CCSD(T)": 2.26}, {"member": "e⁻ + SnClI2 → SnI2⁻ + Cl", "ωB97M-V": 0.19, "PBE0-D3(BJ)": 0.26, "r²SCAN-D4": 0.32, "B2GP-PLYP-D3(BJ)": 0.17, "CCSD(T)": 0.14}, {"member": "e⁻ + SnClI3 → SnI3⁻ + Cl", "ωB97M-V": -0.5, "PBE0-D3(BJ)": -0.48, "r²SCAN-D4": -0.47, "B2GP-PLYP-D3(BJ)": -0.55, "CCSD(T)": -0.51}], "agreement": {"margin": 0.05, "all methods": {"on_each_member's_sign": {"agree": 4, "disagree": 0}, "on_each_pair's_order": {"agree": 6, "disagree": 0}}, "PBE0-D3(BJ) against ωB97M-V": {"on_each_member's_sign": {"agree": 4, "disagree": 0}, "on_each_pair's_order": {"agree": 6, "disagree": 0}, "mean_difference": -0.02, "mean_absolute_difference_as_percent_of_the_mean_size": 4.5, "mean_absolute_difference_in_changes_between_members_as_percent_of_their_mean_size": 5.5}, "r²SCAN-D4 against ωB97M-V": {"on_each_member's_sign": {"agree": 4, "disagree": 0}, "on_each_pair's_order": {"agree": 6, "disagree": 0}, "mean_difference": -0.0175, "mean_absolute_difference_as_percent_of_the_mean_size": 6.7, "mean_absolute_difference_in_changes_between_members_as_percent_of_their_mean_size": 8.3}, "B2GP-PLYP-D3(BJ) against ωB97M-V": {"on_each_member's_sign": {"agree": 4, "disagree": 0}, "on_each_pair's_order": {"agree": 6, "disagree": 0}, "mean_difference": -0.02, "mean_absolute_difference_as_percent_of_the_mean_size": 2.4, "mean_absolute_difference_in_changes_between_members_as_percent_of_their_mean_size": 2.2}, "CCSD(T) against ωB97M-V": {"on_each_member's_sign": {"agree": 4, "disagree": 0}, "on_each_pair's_order": {"agree": 6, "disagree": 0}, "mean_difference": -0.0825, "mean_absolute_difference_as_percent_of_the_mean_size": 5.7, "mean_absolute_difference_in_changes_between_members_as_percent_of_their_mean_size": 4.9}}}]}